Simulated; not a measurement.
{"film": "Ir", "face": "Ir(111)", "precursor": "IrCl(CO)3", "co_reactants": ["Zn(C2H5)2"], "about": "A calculated cycle of thermal atomic layer deposition (ALD), in growth on one face of the film itself, so it says nothing of nucleation on another material. Its values are calculated, and use a measurement only where they say so. The precursor and the process may never have been tried, and volatility wasn't calculated. * marks an adsorbed species, (g) a gas and (s) a solid. Formulas show which atoms are joined, and no multiple bonds.", "caveat": "In rev-vdW-DF2's tests of this slab with Cl, CO and an adatom, a finer k-mesh than the energies' moved an energy of adsorption by up to 0.02 eV (1.0%), a wider cell (where the site was the same) by 0.05 eV (2.3%), and more held layers by 0.06 eV (2.9%), where the percentages are of those energies' mean size.", "series": ["Thermal ALD on Ir(111) with Zn(C2H5)2, in which the metal's precursor changes", "Thermal ALD on Ir(111) from IrCl(CO)3, in which the co-reactant changes", "Thermal ALD from IrCl(CO)3 and Zn(C2H5)2, in which the film or its face changes"], "conditions": "IrCl(CO)3 at 10 Pa for 2 s, then Zn(C2H5)2 at 100 Pa for 10 s, each followed by 5 s in vacuum.", "method": {"slab": "The slab was cut from the crystal at rev-vdW-DF2's lattice (a = 3.859 Å), and is 11.1 Å thick, with its lowest 67% of atoms held.", "dft": "Plane-wave PAW DFT in our DFT code. Each adsorbed fragment and each step was calculated alone on a slab about 11 to 14 Å wide. Learned potentials proposed poses and paths, and rev-vdW-DF2 gave the structures and the adsorbates' harmonic vibrations. r²SCAN+rVV10, optB88-vdW and RPBE are single points on those. optB88-vdW is close kin to rev-vdW-DF2, so their agreement shows little. RPBE has no dispersion, and can leave a molecule unbound on those structures, which acts as a false barrier to its landing, so its kinetics means little for bulky precursors.", "network": "The steps were listed by rule: the loss of each ligand, the scissions of small fragments, chosen transfers of H and of ligands, and the ways to volatile products. A step outside that list may be faster. A metal complex or silane that any of our cycles doses is taken only in the pose in which it lands, even where a step makes it on the face. Some have a form that is lower by 0.2 to about 2 eV, so such a step can be far too slow. No step here joins C* to C2*, which can matter. The co-reactant by itself runs on all this cycle's steps, which depend on the precursor's ligands, so its own deposit, and whether growth counts as self-limited, can differ greatly between cycles on one face.", "rates": "Harmonic transition-state theory, on the adsorbates' own modes less a saddle's lowest, with those under 50 cm⁻¹ raised to that, and ideal gases with their full entropy. There's no tunnelling, and equivalent paths count once. Diffusion and a molecule's landing in its adsorbed state are assumed to have no barrier. An atom joins or leaves a solid, with no barrier, as a bare adatom. On a flat face a lone one usually lies well above the solid, so the last ligand may leave more easily at a real step or island. A metal atom can also do so with one of the face's O, as at a kink, and in a further run with one halogen. Either can give etching, which may or may not be real. Where DFT's layers of a compound film's own elements, or of Al or Zn, gather into islands, atoms also pass straight between those and the solids, which can speed etching as well as growth, though a step's values are a lone adatom's. Other atoms first have to leave theirs.", "simulation": "Our own mean-field rate equations, with 15 sites a nm² and nothing fitted to measurements, ran from the clean face for up to 100 cycles. Residues can go on building up for thousands, so even a growth that isn't marked as still changing may later fall, or stop. By-products never return, one with a metal, Si or B but no C or H leaves no faster than its vapour pressure in that functional allows (where it isn't also a reactant, and the calculated solids and 100 Pa of O2 can make it up; RPBE's is often many powers of ten above the others', and can give false etching), and the face keeps its structure. In a cycle, residues stay on top and block the face, and a solid that their chemical potentials favour is only noted. The precursor was also run by itself, on the steps that all its cycles on this face share, and once more with its metal's carbides, nitrides, oxides and phosphides free to grow and one atomic layer of the film within reach. Any carbon of its own can also become graphite, with no barrier, in a third such run, and in no other. In those three its own O, and its N except on a nitride, are crowded as its other fragments are. No other solid has a surface of its own, so the model can miss the growth of an oxide that ends a real window. The cycles ended sooner only where they repeated exactly, or were very slow to integrate. Any others are marked as still changing if their deposit varied by over 5% plus 0.005 atoms a nm² in the last 30, unless they swing. A swing's mean can depend on the time steps. Bare foreign adatoms that are under 1e-20 a site name no solid, unless the face also holds islands of them, or bare carbon chains. A gas whose solids weren't calculated is assumed to have another halide's vapour pressure: IrCl3 takes IrI3's. In rev-vdW-DF2 at 300 °C, 37 pairs of one metal's like chlorides, bromides and iodides, of which at least one was under 100 Pa, differed by a mean 0.8 powers of ten (6% of the free energy of vaporisation), and Mo's and Rh's fluorides by up to 4.", "crowding": "A fragment's binding weakens as in DFT's layers of it, or of one with the same two or more atoms other than H, and steeply beyond the densest, which a small cell can make too sharp for a large ligand. Any other, and NH3, is raised by the layer's spreading pressure times its van der Waals footprint, and if it's volatile by at most its binding. Any attraction in DFT's layers is left out, unless single atoms gather into islands. A gas with a calculated vapour pressure counts as volatile above 1e-4 Pa, a sharp switch that can itself start or stop the growth. Only this cycle's own layers lend their curves, so another cycle on this face may crowd the same fragment differently. A molecule that may lie on top of the layer takes almost no room, so one that evaporates slowly can pile up past a layer. A metal complex's saddle is raised as its reactants are, and any other by the mean of its two sides. There are no hydrogen bonds between unlike species, so NH3 and H2O are hindered too much. In 5678 of our rev-vdW-DF2 calculations of a fragment or a saddle in a layer of another, made after this rule was chosen, the mean rise was 0.52 eV, and 0.80 eV by this rule, whose mean error was 0.50 eV (77% of the rises' mean size). 40% of those layers were of O, CO, Cl or F, and 75% on pure metals. A full layer can jam, since a step's products need their whole size in it, which can give a false lack of growth. Growth can be very sensitive to those sizes: making one residue 7% smaller cut one cycle's a hundredfold, and giving fragments that differ only in H their own sizes, in place of one, moved some onsets by over 200 K, in several functionals alike. The model also assumes that H crowds only H, that bare metal atoms crowd only each other, that a co-reactant's own O, N, halogen, Si, B, Al or Zn species crowd only each other (but for O beside a halide or oxide precursor), and that all the rest crowd each other. In DFT's layers those groups do crowd each other. The assumption stands in for a real layer's defects and for reactions on top of it, so the groups' amounts can add up to more than a real face holds. One further run has a single group."}, "checks_against_measurements": ["This model missed our pass mark against published processes (70% of each outcome right, and temperatures within 50 K, better than guessing their median and 75% in order). So did an earlier version, whose cases guided its changes. It ran at its own doses, on flat faces, and is fitted to no case, but wasn't built blind to any. Growth counted, self-limited or not, at any temperature that the paper tried, unless one foreign solid stayed favoured. The figures are rev-vdW-DF2's. Its new cases are too few for a pass. Of 6 processes that grew the metal, it grew it in 3, but all of those are just old cases with one more dose. In 6 that grew an oxide or a nitride, it grew no metal, but nothing else either. For 7 precursors, its temperatures of decomposition were a mean 219 K from the published ones (42% of the absolute temperature; +162 K with its sign), or 120 K (23%; +40 K) if their carbon can become graphite, against 85 K for guessing their median. Many of the published ones are only upper bounds, and one is disputed. On the old cases, which are no test of the changes, it grew the metal in 19 of the 24 that did (RPBE in 4, and rev-vdW-DF2 in 2 if every adsorbate crowds every other), and wrongly in 3 of the 11 that didn't. It was off by 78 K (16%; +58 K) in 18 lowest reported temperatures of growth, against 47 K for guessing, and by 267 K (50%; +255 K) in 8 of decomposition, or 126 K (24%; +37 K) with graphite, against 86 K. Temperatures outside 50 to 650 °C count as those ends, and without graphite 9 of the 15 precursors didn't decompose below 650 °C. Most of the processes that grew the metal burn the ligands of Ru, Rh or Ir, and none confirms the model's growth from a chloride, or of a silicide or an aluminide.", "Against the tabulated enthalpies of 26 whole reactions of 12 precursors (halides, carbonyls and RuO₄), for each molecule of precursor, the mean absolute error was 1.57 eV (47% of the mean size) in rev-vdW-DF2, 1.59 (47%) in r²SCAN+rVV10, 1.94 (57%) in optB88-vdW and 1.76 (52%) in RPBE. Every one was too far uphill in every method, so the methods' spread doesn't show this error. VASP repeated three of them in all but RPBE, and was a further 0.05 to 0.36 eV uphill (2% to 13% of the error). In rev-vdW-DF2, 93 differences between them of over 0.3 eV (5.1 on average) were 15% off, and 95% had the right sign. So rev-vdW-DF2 missed our pass mark (0.5 eV and 15%). For 3 that burn two precursors' ligands, the mean absolute error was 5.53 eV (8.9% of the mean size) in rev-vdW-DF2, 4.46 (7.1%) in r²SCAN+rVV10, 5.67 (9.1%) in optB88-vdW and 4.88 (7.8%) in RPBE. So rev-vdW-DF2 missed our pass mark (the same).", "Against 15 barriers of small molecules on Ru, Rh, Ir and NiAl, derived from measurements (three are those of functionals that match molecular beams, one of them RPBE), the mean absolute error was 0.41 eV (46% of the mean size) in rev-vdW-DF2, 0.50 (55%) in r²SCAN+rVV10, 0.35 (39%) in optB88-vdW and 0.16 (18%) in RPBE. On average rev-vdW-DF2 put the 7 from the gas 0.56 eV (77%) too low, the 5 splittings on the surface 0.29 eV (31%) too low and the 3 recombinations 0.28 eV (22%) too high. In rev-vdW-DF2, 29 differences between them of over 0.2 eV (0.87 on average) were 58% off, and 86% had the right sign. So rev-vdW-DF2 missed our pass mark (0.2 eV and 25%, with differences under 50% off and 85% right in sign). RPBE met it. Trends between faces are barely tested. No measured case had a halogen, a precursor or a large ligand, or was on Mo or a silicide.", "Against 9 binding energies of H, O and small molecules on Ru, Rh and Ir, derived from measurements, the mean absolute error was 0.33 eV (29% of the mean size) in rev-vdW-DF2, 0.49 (43%) in r²SCAN+rVV10, 0.33 (29%) in optB88-vdW and 0.29 (25%) in RPBE. In rev-vdW-DF2, all of them were too strong. RPBE's error is mostly that of NH₃ and two alkanes, which it binds too weakly or not at all. In rev-vdW-DF2, 7 differences between them of over 0.2 eV (0.61 on average) were 25% off, and 100% had the right sign. So rev-vdW-DF2 missed our pass mark (0.2 eV and 25%, with differences under 50% off and 85% right in sign). Trends between faces are barely tested. No measured case had a halogen, a precursor or a large ligand, or was on Mo or a compound."], "this_network": {"fragments": 55, "steps": {"with a saddle": 80, "with no saddle on their lowest proposed path": 3, "with an estimated top": 4, "dropped, since a fragment of theirs falls apart by itself": 4}, "layers": 13}, "how_steps_are_given": "Each functional's list is the reaction energy and the barrier (electronic, in eV), and log10 of the rate constant per second at 200, 300 and 400 °C. All are for the bare face, and count from reactants that lie apart, so crowding changes them. A rate is the constant times each reactant's coverage, and a landing's is for one site at its dose's pressure. The bonds and the prefactor are rev-vdW-DF2's, and the prefactor goes with the electronic barrier at 300 °C. The lists of fastest steps rank only scissions, chosen transfers and desorption, and not additions or most other reverse steps, which may be faster.", "cycle": {"simulation": "rev-vdW-DF2's at 150 °C", "outcome": "self-limited growth, with solid C favoured", "its last cycle's balance for each Ir atom, to two figures, without traces but with side reactions, which an endless supply of gas can make huge": "IrCl(CO)3(g) + 6.5 Zn(C2H5)2(g) → Ir(s) + Zn(C2H5)Cl(g) + 5.5 Zn(g) + 6.7 C2H4(g) + 5.1 C2H6(g) + 0.059 C2H2(g) + 3 CO(g) + 0.9 H2(g)", "route": "One closed route along that cycle's net flows, for one unit of Ir. Others run beside it, so its net reaction needn't be the balance.", "net": {"reaction": "IrCl(CO)3(g) + Zn(C2H5)2(g) → Ir(s) + Zn(C2H5)Cl(g) + 1/2 C2H4(g) + 1/2 C2H6(g) + 3 CO(g)", "electronic energy, and free energy at 200, 300 and 400 °C with each gas at 1 bar, in eV": {"rev-vdW-DF2": [0.98, -1.14, -1.54, -1.94], "r²SCAN+rVV10": [1.05, -1.07, -1.47, -1.87], "optB88-vdW": [0.98, -1.14, -1.55, -1.94], "RPBE": [1.03, -1.08, -1.49, -1.88]}, "agreement": "The functionals agree on the sign at 300 °C, where they differ by up to 0.08 eV, or 5% of its mean size.", "by_other_methods": {"about": "Enthalpy at 298 K, partly from measurement. The gases and the solid's free atoms are in each method, in Gaussians, with rev-vdW-DF2's vibrations. The atoms condense by their elements' measured enthalpies of sublimation (CRC Handbook, 2000), and a compound forms from its elements in rev-vdW-DF2. It has no spin–orbit coupling, whose lowering of a heavy atom would put deposition further downhill. No rate or simulation uses it. Against the tabulated enthalpies of 12 reductions of gaseous halides and oxides by H₂, the mean absolute error was 0.46 eV (20% of the mean size) in ωB97M-V, 0.55 (23%) in ωB97M(2) and 0.35 (15%) in CCSD(T). So ωB97M-V missed our pass mark (0.5 eV and 15%). On the 26 reactions by which the slabs' methods were checked, the mean absolute error was 0.72 eV (21% of the mean size) in ωB97M-V, 0.85 (25%) in ωB97M(2) and 0.32 (9.4%) in CCSD(T). On the 3 that burn ligands, the mean absolute error was 1.68 eV (2.7% of the mean size) in ωB97M-V, 1.68 (2.7%) in ωB97M(2) and 0.32 (2.1%) in CCSD(T) (on the 1 that gave a value). No scored case had Rh or Ir.", "enthalpy_at_25_°C_eV": {"CCSD(T)": 0.33, "ωB97M-V": 0.04, "ωB97M(2)": 0.83}}}, "doses": [{"dose": "IrCl(CO)3", "sum": "IrCl(CO)3(g) + Zn* → Ir(s) + ZnCl* + 3 CO(g)", "steps": [{"step": "IrCl(CO)3(g) → IrCl(CO)3*", "rev-vdW-DF2": [-3.33, 0.0, 3.7, 3.6, 3.6], "r²SCAN+rVV10": [-3.95, 0.0, 3.7, 3.6, 3.6], "optB88-vdW": [-3.24, 0.0, 3.7, 3.6, 3.6], "RPBE": [-1.56, 0.0, 3.7, 3.6, 3.6]}, {"step": "IrCl(CO)3* + Zn* → Ir(CO)3* + ZnCl*", "rev-vdW-DF2": [-0.36, 0.0, 13.0, 13.1, 13.1], "r²SCAN+rVV10": [-0.34, 0.0, 13.0, 13.1, 13.1], "optB88-vdW": [-0.43, 0.0, 13.0, 13.1, 13.1], "RPBE": [-1.06, 0.0, 13.0, 13.1, 13.1], "bonds_at_the_saddle": "Ir–Cl 3.26 Å, Cl–Zn 2.80 Å", "log10_prefactor": 13.1}, {"step": "Ir(CO)3* → Ir(CO)2* + CO*", "rev-vdW-DF2": [-0.28, 0.08, 12.1, 12.2, 12.3], "r²SCAN+rVV10": [-0.33, 0.08, 12.0, 12.2, 12.3], "optB88-vdW": [-0.31, 0.05, 12.4, 12.5, 12.6], "RPBE": [-0.39, 0.05, 12.4, 12.5, 12.6], "bonds_at_the_saddle": "Ir–C 2.45 Å", "log10_prefactor": 12.9}, {"step": "Ir(CO)2* → Ir(CO)* + CO*", "rev-vdW-DF2": [-0.04, 0.29, 9.3, 9.8, 10.2], "r²SCAN+rVV10": [-0.11, 0.22, 10.0, 10.4, 10.7], "optB88-vdW": [-0.03, 0.3, 9.2, 9.7, 10.1], "RPBE": [0.04, 0.43, 7.8, 8.6, 9.2], "bonds_at_the_saddle": "Ir–C 2.98 Å", "log10_prefactor": 12.4}, {"step": "Ir(CO)* → Ir* + CO*", "rev-vdW-DF2": [0.11, 0.48, 7.4, 8.2, 8.8], "r²SCAN+rVV10": [0.08, 0.45, 7.6, 8.4, 9.0], "optB88-vdW": [0.12, 0.52, 6.9, 7.9, 8.5], "RPBE": [0.26, 0.73, 4.7, 6.0, 7.0], "bonds_at_the_saddle": "Ir–C 2.27 Å", "log10_prefactor": 12.4}, {"step": "CO* → CO(g)", "times": "3", "rev-vdW-DF2": [2.18, 2.18, -6.5, -2.7, 0.0], "r²SCAN+rVV10": [2.43, 2.43, -9.2, -4.8, -1.8], "optB88-vdW": [2.13, 2.13, -6.0, -2.3, 0.4], "RPBE": [1.8, 1.8, -2.5, 0.7, 2.9], "log10_prefactor": 16.5}, {"step": "Ir* → Ir(s)", "reaction_energy_eV": {"rev-vdW-DF2": -1.83, "r²SCAN+rVV10": -1.93, "optB88-vdW": -1.73, "RPBE": -1.72}}]}, {"dose": "Zn(C2H5)2", "sum": "Zn(C2H5)2(g) + ZnCl* → Zn(C2H5)Cl(g) + Zn* + 1/2 C2H4(g) + 1/2 C2H6(g)", "steps": [{"step": "Zn(C2H5)2(g) → Zn(C2H5)2*", "rev-vdW-DF2": [-1.87, 0.0, 4.9, 4.8, 4.8], "r²SCAN+rVV10": [-2.52, 0.0, 4.9, 4.8, 4.8], "optB88-vdW": [-1.81, 0.0, 4.9, 4.8, 4.8], "RPBE": [-0.04, 0.0, -0.4, -0.4, -0.4]}, {"step": "Zn(C2H5)2* → Zn(C2H5)* + C2H5*, with no saddle by assumption", "note": "Many starts of Zn(C2H5)2* fell apart as they relaxed on the learned potential PET-MAD, so the simulation lets it split and rejoin with no saddle, beside any path that has one. DFT didn't test that.", "reaction_energy_eV": {"rev-vdW-DF2": -0.72, "r²SCAN+rVV10": -0.47, "optB88-vdW": -0.82, "RPBE": -1.34}}, {"step": "Zn(C2H5)* → Zn* + C2H5*", "note": "Its lowest proposed path had no saddle. Any further barrier is the height of a pose on that path over the lowest one.", "rev-vdW-DF2": [-0.23, 9.4, 9.7, 9.9], "r²SCAN+rVV10": [-0.25, 0.11, 10.1, 10.2, 10.3], "optB88-vdW": [-0.2, 0.21, 9.0, 9.4, 9.6], "RPBE": [0.22, 0.65, 4.3, 5.4, 6.2], "log10_prefactor": 11.2}, {"step": "ZnCl* + C2H5* → Zn(C2H5)Cl*", "rev-vdW-DF2": [0.64, 0.96, 2.0, 3.8, 5.0], "r²SCAN+rVV10": [0.72, 0.88, 2.9, 4.5, 5.6], "optB88-vdW": [0.62, 1.0, 1.7, 3.5, 4.8], "RPBE": [0.62, 1.3, -1.5, 0.8, 2.5], "bonds_at_the_saddle": "Zn–C 2.09 Å", "log10_prefactor": 12.3}, {"step": "Zn(C2H5)Cl* → Zn(C2H5)Cl(g)", "rev-vdW-DF2": [1.6, 1.6, -0.7, 2.2, 4.1], "r²SCAN+rVV10": [1.94, 1.94, -4.3, -0.8, 1.6], "optB88-vdW": [1.65, 1.65, -1.1, 1.8, 3.8], "RPBE": [0.55, 0.55, 10.5, 11.4, 12.0], "log10_prefactor": 16.3}, {"step": "C2H5* → C2H4* + H*", "times": "1/2", "rev-vdW-DF2": [-0.31, 0.41, 9.2, 9.8, 10.2], "r²SCAN+rVV10": [-0.38, 0.36, 9.7, 10.2, 10.6], "optB88-vdW": [-0.25, 0.52, 8.0, 8.8, 9.4], "RPBE": [-0.13, 0.57, 7.4, 8.3, 8.9], "bonds_at_the_saddle": "C–H 1.51 Å", "log10_prefactor": 13.4}, {"step": "C2H5* + H* → C2H6*", "times": "1/2", "rev-vdW-DF2": [0.69, 5.9, 7.1, 8.0], "r²SCAN+rVV10": [0.28, 0.73, 5.4, 6.8, 7.7], "optB88-vdW": [0.11, 0.74, 5.3, 6.7, 7.7], "RPBE": [-0.15, 0.65, 6.3, 7.5, 8.4], "bonds_at_the_saddle": "C–H 1.52 Å", "log10_prefactor": 13.2}, {"step": "C2H4* → C2H4(g)", "times": "1/2", "rev-vdW-DF2": [1.39, 1.39, 2.7, 5.1, 6.8], "r²SCAN+rVV10": [1.6, 1.6, 0.4, 3.2, 5.2], "optB88-vdW": [1.35, 1.35, 3.1, 5.5, 7.1], "RPBE": [0.61, 0.61, 11.0, 12.0, 12.7], "log10_prefactor": 17.3}, {"step": "C2H6* → C2H6(g)", "times": "1/2", "rev-vdW-DF2": [0.27, 0.27, 11.6, 11.9, 12.2], "r²SCAN+rVV10": [0.36, 0.36, 10.6, 11.1, 11.4], "optB88-vdW": [0.32, 0.32, 11.0, 11.5, 11.8], "RPBE": [-0.22, 0.0, 13.0, 13.1, 13.1], "log10_prefactor": 14.3}]}]}, "competing_reactions": {"fastest_steps_of_each_reactant_and_ligand": {"IrCl(CO)3*": [{"step": "IrCl(CO)3* + Zn* → Ir(CO)3* + ZnCl*", "values": "as above"}, {"step": "IrCl(CO)3* + Zn(C2H5)2* → Ir(CO)3* + ZnCl* + 2 C2H5*", "note": "In DFT further bonds parted beyond its top. No minimum was found for Zn(C2H5)2Cl*, whose pieces stand for it.", "rev-vdW-DF2": [-1.31, 0.0, 12.6, 12.6, 12.6], "r²SCAN+rVV10": [-1.06, 0.05, 12.0, 12.1, 12.2], "optB88-vdW": [-1.45, 0.0, 12.9, 12.9, 12.8], "RPBE": [-2.17, 0.09, 11.6, 11.8, 11.9], "bonds_at_the_saddle": "Ir–Cl 2.78 Å, Zn–Cl 3.09 Å", "log10_prefactor": 12.6}, {"step": "IrCl(CO)3* + Zn(C2H5)* → Ir(CO)3* + Zn(C2H5)Cl*", "note": "Its lowest proposed path only rose, with no saddle, so the barrier is a lower bound for that path.", "rev-vdW-DF2": [0.04, 0.07, 12.4, 12.5, 12.6], "r²SCAN+rVV10": [0.13, 0.16, 11.4, 11.7, 11.9], "optB88-vdW": [-0.01, 0.0, 13.0, 13.1, 13.1], "RPBE": [-0.21, 0.0, 13.0, 13.1, 13.1], "log10_prefactor": 13.1}, {"step": "IrCl(CO)3* → IrCl(CO)3(g)", "rev-vdW-DF2": [3.33, 3.33, -16.6, -10.5, -6.3], "r²SCAN+rVV10": [3.95, 3.95, -23.2, -16.0, -11.0], "optB88-vdW": [3.24, 3.24, -15.6, -9.7, -5.6], "RPBE": [1.56, 1.56, 2.3, 5.0, 6.9], "log10_prefactor": 18.7}], "Zn(C2H5)2*": [{"step": "IrCl(CO)3* + Zn(C2H5)2* → Ir(CO)3* + ZnCl* + 2 C2H5*", "values": "as above"}, {"step": "Zn(C2H5)2* → Zn(C2H5)* + C2H5*", "note": "In DFT further bonds parted beyond its top.", "rev-vdW-DF2": [-0.72, 0.03, 12.2, 12.2, 12.3], "r²SCAN+rVV10": [-0.47, 0.11, 11.4, 11.6, 11.7], "optB88-vdW": [-0.82, 0.01, 12.4, 12.4, 12.4], "RPBE": [-1.34, 0.03, 12.2, 12.3, 12.3], "bonds_at_the_saddle": "Zn–C 2.75 Å", "log10_prefactor": 12.5}, {"step": "Zn(C2H5)2* → Zn(C2H5)2(g)", "rev-vdW-DF2": [1.87, 1.87, -1.2, 2.2, 4.6], "r²SCAN+rVV10": [2.52, 2.52, -8.1, -3.5, -0.3], "optB88-vdW": [1.81, 1.81, -0.5, 2.8, 5.1], "RPBE": [0.04, 0.04, 13.0, 13.1, 13.1], "log10_prefactor": 18.7}], "CO*": [{"step": "CO* → CO(g)", "values": "as above"}, {"step": "CO* → C* + O*", "rev-vdW-DF2": [1.25, 3.12, -20.5, -14.8, -10.8], "r²SCAN+rVV10": [1.18, 3.24, -21.8, -15.9, -11.8], "optB88-vdW": [1.36, 3.23, -21.7, -15.8, -11.7], "RPBE": [1.66, 3.49, -24.5, -18.1, -13.6], "bonds_at_the_saddle": "C–O 1.82 Å", "log10_prefactor": 12.6}], "C2H5*": [{"step": "C2H5* → CH3CH* + H*", "rev-vdW-DF2": [-0.16, 0.33, 10.2, 10.6, 10.9], "r²SCAN+rVV10": [-0.24, 0.26, 11.0, 11.3, 11.5], "optB88-vdW": [-0.07, 0.44, 9.0, 9.6, 10.1], "RPBE": [-0.01, 0.45, 8.9, 9.6, 10.0], "bonds_at_the_saddle": "C–H 1.48 Å", "log10_prefactor": 13.5}, {"step": "C2H5* → C2H4* + H*", "values": "as above"}, {"step": "C2H5* → CH2* + CH3*", "rev-vdW-DF2": [0.11, 1.4, -1.2, 1.3, 3.1], "r²SCAN+rVV10": [0.05, 1.41, -1.3, 1.2, 3.0], "optB88-vdW": [0.16, 1.5, -2.3, 0.5, 2.4], "RPBE": [0.23, 1.57, -3.0, -0.1, 1.9], "bonds_at_the_saddle": "C–C 1.88 Å", "log10_prefactor": 13.6}]}, "the_precursor_alone": {"about": "One dose and purge of the precursor on the clean face at 400 °C, in rev-vdW-DF2's simulation.", "gases_given_off_less_taken_up_per_nm2": {"CO(g)": 6700, "IrCl(CO)3(g)": -2200, "Cl2(g)": 1100, "Cl(g)": 0.019}, "left_on_each_nm2": {"Cl*": 7.8}, "doubt": "For its gases to leave at 400 °C, the model's crowding has to weaken their binding: Cl2's by at least 1.3 eV. On a real face they may stay, or react in another way.", "one_of_its_routes": "IrCl(CO)3(g) → Ir(s) + 1/2 Cl2(g) + 3 CO(g)", "steps": [{"step": "IrCl(CO)3(g) → IrCl(CO)3*", "values": "as above"}, {"step": "IrCl(CO)3* → IrCl(CO)2* + CO*, with no saddle by assumption", "note": "Many starts of IrCl(CO)3* fell apart as they relaxed on the learned potential PET-MAD, so the simulation lets it split and rejoin with no saddle, beside any path that has one. DFT didn't test that.", "reaction_energy_eV": {"rev-vdW-DF2": -0.59, "r²SCAN+rVV10": -0.6, "optB88-vdW": -0.61, "RPBE": -0.77}}, {"step": "IrCl(CO)2* → IrCl(CO)* + CO*", "rev-vdW-DF2": [-0.39, 0.41, 8.8, 9.6, 10.1], "r²SCAN+rVV10": [-0.48, 0.4, 9.0, 9.7, 10.2], "optB88-vdW": [-0.37, 0.41, 8.9, 9.6, 10.2], "RPBE": [-0.35, 0.41, 8.9, 9.6, 10.2], "bonds_at_the_saddle": "Ir–C 3.17 Å", "log10_prefactor": 13.2}, {"step": "IrCl(CO)* → IrCl* + CO*", "rev-vdW-DF2": [-0.28, 0.41, 9.0, 9.8, 10.3], "r²SCAN+rVV10": [-0.27, 0.46, 8.5, 9.4, 10.0], "optB88-vdW": [-0.31, 0.37, 9.4, 10.1, 10.6], "RPBE": [-0.58, 0.18, 11.5, 11.8, 12.0], "bonds_at_the_saddle": "Ir–C 2.63 Å", "log10_prefactor": 13.4}, {"step": "IrCl* → Ir* + Cl*", "rev-vdW-DF2": [0.87, 1.1, 0.7, 2.8, 4.2], "r²SCAN+rVV10": [0.85, 1.14, 0.4, 2.5, 4.0], "optB88-vdW": [0.91, 1.09, 0.9, 2.9, 4.3], "RPBE": [1.25, 1.41, -2.5, 0.1, 2.0], "bonds_at_the_saddle": "Ir–Cl 3.48 Å", "log10_prefactor": 12.5}, {"step": "CO* → CO(g)", "times": "3", "values": "as above"}, {"step": "2 Cl* → Cl2(g)", "times": "1/2", "note": "No minimum was found for Cl2*, whose pieces stand for it.", "rev-vdW-DF2": [3.61, 3.61, -22.0, -15.5, -10.9], "r²SCAN+rVV10": [4.18, 4.18, -28.1, -20.5, -15.2], "optB88-vdW": [3.5, 3.5, -20.9, -14.6, -10.1], "RPBE": [2.54, 2.54, -10.6, -6.1, -2.9], "log10_prefactor": 16.2}, {"step": "Ir* → Ir(s)", "values": "as above"}]}, "by_thermodynamics": {"about": "Each reactant's most favourable overall reaction by itself or with the film, whatever its rate, among the calculated solids and this network's gases, by rev-vdW-DF2's free energy at 300 °C.", "IrCl(CO)3": {"reaction": "IrCl(CO)3(g) → Ir(s) + 3/2 C(s) + 3/2 CO2(g) + 1/2 Cl2(g)", "electronic energy, and free energy at 200, 300 and 400 °C with each gas at 1 bar, in eV": {"rev-vdW-DF2": [-1.01, -1.26, -1.31, -1.36], "r²SCAN+rVV10": [-1.0, -1.25, -1.3, -1.35], "optB88-vdW": [-0.83, -1.08, -1.13, -1.18], "RPBE": [-0.26, -0.51, -0.56, -0.61]}, "agreement": "The functionals agree on the sign at 300 °C, where they differ by up to 0.75 eV, or 70% of its mean size."}, "Zn(C2H5)2": {"reaction": "2/11 Ir(s) + Zn(C2H5)2(g) → 1/11 Ir2Zn11(s) + 3/2 C(s) + 5/2 CH4(g)", "electronic energy, and free energy at 200, 300 and 400 °C with each gas at 1 bar, in eV": {"rev-vdW-DF2": [-2.48, -3.25, -3.39, -3.53], "r²SCAN+rVV10": [-2.74, -3.51, -3.65, -3.79], "optB88-vdW": [-2.48, -3.25, -3.39, -3.52], "RPBE": [-2.07, -2.83, -2.97, -3.11]}, "agreement": "The functionals agree on the sign at 300 °C, where they differ by up to 0.68 eV, or 20% of its mean size."}}, "decomposition_in_the_gas": {"method": "Single points in Gaussian bases in our DFT code, on PBE0-D3(BJ) structures, for the single steps that a search with the learned potential OrbMol-v2 found likeliest. Saddles have transition-state theory's rates, and bonds that break without one a ceiling, from rejoining at every collision. The rates are for 10 Pa of the vapour in 100 Pa of N2, and are forward ones alone, so less is lost where the products rejoin. Surfaces, chains and routes of several steps aren't counted, and can be far faster. Against 5 measured rates of silanes' and aluminium alkyls' eliminations at high pressure, the rates were off by a mean factor of 18.1 in ωB97M-V, 19.8 in PBE0-D3(BJ) and 86.0 in r²SCAN-D4. As free-energy barriers, in ωB97M-V, 8 differences between them of over 0.2 eV (0.68 on average) were 29% off, and 100% had the right sign. So ωB97M-V missed our pass mark (tenfold, with differences under 50% off and 85% right in sign). No transition metal's rate was checked, nor the slowing at low pressure. These rates aren't in the simulation.", "IrCl(CO)3": {"fastest_at_400_°C": "IrCl(CO)3 → IrCl(CO)2 + CO", "log10 of a ceiling on the calculated channels' forward rate per second at 200, 300 and 400 °C": {"ωB97M-V": [0.7, 2.7, 3.9], "PBE0-D3(BJ)": [-0.1, 2.1, 3.5], "r²SCAN-D4": [0.0, 2.2, 3.6], "ωB97M(2)": [0.2, 2.4, 3.7], "CCSD(T)": [1.0, 2.9, 4.1]}}, "Zn(C2H5)2": {"fastest_at_400_°C": "Zn(C2H5)2 → Zn(C2H5) + C2H5", "doubts": ["The total lacks Zn(C2H5)2 → Zn(CH3CH) + C2H6, which has no rate but may be faster."], "log10 of a ceiling on the calculated channels' forward rate per second at 200, 300 and 400 °C": {"ωB97M-V": [-8.5, -4.7, -1.7], "PBE0-D3(BJ)": [-8.0, -4.0, -0.7], "r²SCAN-D4": [-6.4, -2.9, 0.0], "ωB97M(2)": [-8.7, -5.0, -2.1], "CCSD(T)": [-8.4, -4.7, -2.1]}}}}, "simulated_growth": {"about": "Simulated every 25 °C. Growth is the metal's atoms a nm² in the last cycle, and counts from 0.15. It's unlimited, as in chemical vapour deposition, if it's over 30 or if a dose of the precursor by itself still deposits over a quarter as much after 200 to 1,900 s of it, on the shared steps, which lack any traps or routes that this cycle's add. That deposit may then still be changing, by tenfold or more. What one reactant deposits otherwise is named at about that share, and etching is a net loss of the metal. Such rates assume an endless supply of gas. Self-limited growth needn't be saturated, since the cycle may clear the residues that stop a reactant by itself. A window is where growth is self-limited, the metal's share of the deposit is within 9 at.% of the film's, the precursor doesn't go on depositing with its residues, and no foreign solid is named. One is named only if it's favoured at the end of every dose (in unlimited growth, of the precursor's), among the elements and the incomplete set of compounds, nearly all binary, that were calculated. The face also has to hold over one atom a nm² of each of its foreign elements, even if only in whole ligands, so a solid may be favoured within a window too. Of several, the one that gains most for each of its atoms is named, though another may be more stable. Wherever growth passed those tests as self-limited, up to five cycles were also run with the precursor's dose 100 times as long, and likewise with that of any co-reactant with Al or Zn. The precursor's part of a deposit is its metal, and that co-reactant's is all the rest. Unless that part was then under 4.5 atoms a nm², or under 7.5 times the usual growth, whole runs followed with the dose 10 and 100 times as long, and one that swings gives its mean. A rise from one length to the next is steep if each usual dose's length adds over 0.15 atoms a nm², and over a quarter of the usual growth. Growth doesn't count as self-limited where that part passes 45 atoms a nm² (80 for the precursor on a metal, with a co-reactant of Si or B, or with one of Al or Zn where the precursor alone deposits under 0.15) with or after a steep rise, even if it then levels off. Where the hundredfold dose gave under 45, but over 13.5 and over 22.5 times the usual growth, a dose 1,000 times as long was run too, which counts only if its own rise is steep. All those runs start from the clean face, which a longer dose can poison sooner, so a rise can be missed. The amounts are given up to 400 °C, and not for the further runs. All four functionals put every checked deposition from a halide, a carbonyl or RuO4 too far uphill, by about half of its enthalpy's mean size, so a lack of growth, or etching, may be false even where they agree.", "doubt": "The precursor's carbon has no sink in the model's main runs, so any that stays shuts the face, and limits the growth by assumption. A lack of deposition by the precursor alone, or a window's upper end, is therefore no sign that it's stable. In the other limit, if its carbon can also become graphite with no barrier, which may be too easy, the precursor alone first goes on depositing at 200 °C in rev-vdW-DF2. Only bare C atoms and chains become graphite, so any other fragments can jam the face, and delay that by over 100 K. IrCl3 (which is assumed to be as volatile as IrI3) or Zn or ZnCl2 leaves as fast as its vapour pressure in the model allows at 50 and 525 to 625 °C in rev-vdW-DF2; 175 to 650 °C in r²SCAN+rVV10; 550 to 650 °C in optB88-vdW. That rate is an upper bound, and the pressure can be several powers of ten off, so any etching, onset or end of growth there is unsure. At 200 to 225 °C in rev-vdW-DF2; 200 to 225 °C in optB88-vdW growth counts as unlimited only because it's over 30 atoms a nm². It may be saturated, since one layer of Zn can reduce about 45 of a monohalide. ", "rev-vdW-DF2": {"°C": [100, 150, 200, 250, 300, 350, 400], "Ir in a cycle": [0.13, 5.7, 40, 44, 67, 280, 1600], "Ir from the precursor alone, with no sink for its carbon": [0.019, 0, 0.16, 3.2, 39, 340, 2200], "Ir from the precursor alone, if its residues can form solids, and its carbon graphite, with no barrier": [0.019, 0, 0.16, 3.2, 39, 340, 2200], "atoms a nm² in a cycle with longer doses of IrCl(CO)3": {"125 °C": {"times as long": [1, 10, 100, 1000], "Ir": [0.69, 4.9, 35, 52]}, "150 °C": {"times as long": [1, 10, 100], "Ir": [5.7, 20, 47]}}, "still_changing_in_the_last_cycle": "50 °C", "earlier_cycles_that_did_grow_where_the_last_doesn't,_if_ten_or_more": {"75 °C": 22, "100 °C": 11}, "C left in broken ligands by its first dose": [0, 0, 0, 0, 0, 0, 0], "at_100_°C_where_the_cycles_give_no_growth": {"left_on_each_nm2": {"Zn*": 16, "CH3C*": 8.0, "Zn(C2H5)*": 4.2, "H*": 0.05}, "most_limiting_step": "CO* → CO(g), in the dose and purge of IrCl(CO)3. Its barrier on the bare face is 2.18 eV. Made ten times faster both ways, it raises the growth a few cycles later from 0.13 to 0.31, the most of 14 tried that pile up no residue. Over the last 20 of 200 more cycles the mean growth is 0.3 with that haste, and 0.13 without."}}, "r²SCAN+rVV10": {"outcomes": {"50 °C": "no growth of Ir, with solid C favoured", "75 °C": "the cycles deposit an excess of the co-reactant's metal, with solid C favoured", "100 to 150 °C": "growth, off the film's composition, with solid C favoured; the co-reactant by itself, from the clean face, goes on depositing its own metal", "175 to 200 °C": "the cycles deposit an excess of the co-reactant's metal, off the film's composition, with solid C favoured; the co-reactant by itself, from the clean face, goes on depositing its own metal", "225 to 625 °C": "unlimited growth, off the film's composition, with solid C favoured; the co-reactant by itself, from the clean face, goes on depositing its own metal", "650 °C": "unlimited growth, with solid C favoured"}, "°C": [100, 150, 200, 250, 300, 350, 400], "Ir in a cycle": [0.19, 6.5, 29, 71, 69, 81, 170], "Zn in a cycle": [1.4, 20, 150, 1500, 12000, 59000, 240000], "Ir from the precursor alone, with no sink for its carbon": [0.021, 0, 0.0072, 0.16, 2.5, 26, 190], "Ir from the precursor alone, if its residues can form solids, and its carbon graphite, with no barrier": [0.021, 0, 0.0072, 0.16, 2.5, 26, 190], "atoms from Zn(C2H5)2 alone, in one dose after a long exposure of the clean face": [0.99, 20, 210, 1800, 12000, 59000, 240000], "still_changing_in_the_last_cycle": "75 °C", "C left in broken ligands by its first dose": [0, 0, 0, 0, 0, 0, 0], "at_50_°C_where_the_cycles_give_no_growth": {"left_on_each_nm2": {"Zn*": 16, "Zn(C2H5)*": 4.2, "CH3C*": 2.3, "Ir(CO)3*": 2.2}, "most_limiting_step": "CO* → CO(g), in the dose and purge of IrCl(CO)3. Its barrier on the bare face is 2.43 eV. Made ten times faster both ways, it raises the growth a few cycles later from 0.011 to 0.036, the most of 14 tried that pile up no residue. Over the last 20 of 200 more cycles the mean growth is 0.035 with that haste, and 0.011 without."}}, "optB88-vdW": {"outcomes": {"50 to 75 °C": "no growth of Ir, with solid C favoured", "100 to 175 °C": "self-limited growth, with solid C favoured", "200 °C": "unlimited growth, with solid C favoured", "225 to 250 °C": "unlimited growth", "275 to 650 °C": "unlimited growth, with solid C favoured"}, "°C": [100, 150, 200, 250, 300, 350, 400], "Ir in a cycle": [0.23, 9.3, 42, 45, 64, 260, 1500], "Ir from the precursor alone, with no sink for its carbon": [0.029, 0, 0.14, 2.8, 34, 300, 2000], "Ir from the precursor alone, if its residues can form solids, and its carbon graphite, with no barrier": [0.029, 0, 0.14, 2.8, 34, 300, 2000], "atoms a nm² in a cycle with longer doses of IrCl(CO)3": {"100 °C": {"times as long": [1, 10, 100], "Ir": [0.23, 1.6, 12]}, "125 °C": {"times as long": [1, 10, 100, 1000], "Ir": [1.6, 10, 38, 48]}}, "C left in broken ligands by its first dose": [0, 0, 0, 0, 0, 0, 0], "at_75_°C_where_the_cycles_give_no_growth": {"left_on_each_nm2": {"Zn*": 16, "CH3C*": 8.0, "Zn(C2H5)*": 4.2}, "most_limiting_step": "CO* → CO(g), in the dose and purge of IrCl(CO)3. Its barrier on the bare face is 2.13 eV. Made ten times faster both ways, it raises the growth a few cycles later from 0.052 to 0.12, the most of 12 tried that pile up no residue. Over the last 20 of 200 more cycles the mean growth is 0.11 with that haste, and 0.051 without."}}, "RPBE": {"outcomes": {"50 °C": "no growth of Ir, with solid C favoured", "75 °C": "self-limited growth, with solid C favoured", "100 °C": "no growth of Ir, with solid C favoured", "125 to 175 °C": "self-limited growth, with solid C favoured", "200 °C": "self-limited growth", "225 to 250 °C": "unlimited growth", "275 to 650 °C": "unlimited growth, with solid C favoured"}, "°C": [100, 150, 200, 250, 300, 350, 400], "Ir in a cycle": [0.029, 0.88, 3.7, 4.8, 13, 59, 230], "Ir from the precursor alone, with no sink for its carbon": [0, 0, 0.13, 2.8, 19, 120, 700], "Ir from the precursor alone, if its residues can form solids, and its carbon graphite, with no barrier": [0, 0, 0.13, 2.8, 19, 120, 700], "still_changing_in_the_last_cycle": "125 °C", "C left in broken ligands by its first dose": [0, 0, 0, 0, 0, 0, 0], "at_50_°C_where_the_cycles_give_no_growth": {"left_on_each_nm2": {"Zn(C2H5)*": 4.2, "CH3C*": 2.9, "Ir(CO)2*": 2.3, "Zn*": 1.1}, "most_limiting_step": "CO* → CO(g), in the dose and purge of IrCl(CO)3. Its barrier on the bare face is 1.80 eV. Made ten times faster both ways, it raises the growth a few cycles later from 0.078 to 0.18, the most of 11 tried that pile up no residue. Over the last 20 of 200 more cycles the mean growth is 0.18 with that haste, and 0.078 without."}}, "rev-vdW-DF2, if every adsorbate crowds every other": {"50 °C": "no growth of Ir", "75 to 125 °C": "no growth of Ir, with solid C favoured", "150 to 200 °C": "self-limited growth, with solid C favoured", "225 to 275 °C": "unlimited growth, with solid C favoured", "300 to 325 °C": "unlimited growth", "350 to 650 °C": "unlimited growth, with solid C favoured"}, "rev-vdW-DF2, if a metal atom can join or leave the film with one halogen, as at a kink": {"50 to 100 °C": "no growth of Ir, with solid C favoured", "125 to 650 °C": "unlimited growth, with solid C favoured"}}, "one_simulated_cycle": {"about": "Cycle 100 of rev-vdW-DF2's simulation at 150 °C, on each nm². Only the largest amounts are given.", "doses": [{"dose": "IrCl(CO)3", "gases_given_off_less_taken_up": {"CO(g)": 17, "IrCl(CO)3(g)": -5.7, "C2H4(g)": 2.1, "C2H6(g)": 0.94, "Zn(C2H5)Cl(g)": 0.64, "H2(g)": 0.63, "C2H2(g)": 0.054}, "left_after_its_purge": {"Zn*": 14, "CH3C*": 7.6, "ZnCl*": 5.1, "Zn(C2H5)*": 0.35, "CH*": 0.32, "CCO*": 0.13}}, {"dose": "Zn(C2H5)2", "gases_given_off_less_taken_up": {"Zn(C2H5)2(g)": -37, "C2H4(g)": 36, "Zn(g)": 31, "C2H6(g)": 28, "Zn(C2H5)Cl(g)": 5.1, "H2(g)": 4.5, "C2H2(g)": 0.28}, "left_after_its_purge": {"Zn*": 16, "CH3C*": 7.6, "Zn(C2H5)*": 4.0, "CH*": 0.3, "CCO*": 0.13}}]}, "simulated_window_up_to_400_°C": {"rev-vdW-DF2": "none", "r²SCAN+rVV10": "none", "optB88-vdW": "none", "RPBE": "200 °C", "agreement": "The functionals disagree on whether there is one.", "rev-vdW-DF2, if every adsorbate crowds every other": "none", "rev-vdW-DF2, if a metal atom can join or leave the film with one halogen, as at a kink": "none", "what the precursor's own deposition leaves of each window if its carbon can also become graphite with no barrier": {"RPBE": "200 °C"}, "self-limited growth, without the window's other conditions": {"rev-vdW-DF2": "125 to 175 °C", "r²SCAN+rVV10": "none", "optB88-vdW": "100 to 175 °C", "RPBE": "75 and 125 to 200 °C"}}}